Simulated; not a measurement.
{"formula": "Ra2UO2(PO4)2", "space_group": "C2/m", "property": "spin–orbit splittings at the band edges", "method": {"name": "r²SCAN with spin–orbit coupling", "program": "dft", "known_error": "In our tests on 11 semiconductors with no atom heavier than tellurium, r²SCAN's split-off energies were typically 5% under the measured ones (in Carrier and Wei, arXiv:cond-mat/0403409), while its gaps are usually too narrow, and its spin splittings have had only one test against measurement (Sakano et al., arXiv:1205.3005)."}, "notes": ["The bands, and so the gap, were made self-consistent with spin–orbit coupling, with no atom moved.", "The crystal has an inversion, which with time reversal keeps every level twofold, so no band's spins are split.", "Coordinates of k are in the reciprocal axes of the conventional cell.", "The remaining notes are on the crystal's structure and ground state.", "Nearly all the compounds of Ra from which the hull is built are copies of like elements' compounds, so a missing competing phase is likelier than usual.", "Where empty 5f levels set the gap, that in r²SCAN can be far narrower than a hybrid functional's, and we haven't tested it against measurement.", "With spin–orbit coupling a gap in r²SCAN is usually too narrow, so it needn't be nearer the real one than the gap without."], "structure": {"cell": {"a": 12.889, "b": 5.486, "c": 7.206, "beta": 102.48}, "sites": [["Ra", "4i", 0.3373, 0, 0.2939], ["U", "2a", 0, 0, 0], ["P", "4i", 0.3557, 0, 0.7782], ["O", "4i", 0.0332, 0, 0.7707], ["O", "4i", 0.2486, 0, 0.6391], ["O", "4i", 0.4481, 0, 0.6795], ["O", "8j", 0.1373, 0.2744, 0.0856]], "relaxed_in": "r²SCAN", "starting_structure": "a guess, made by putting other elements into another crystal's structure, with its cell estimated from like compounds, by learned potentials and a fit to DFT's volumes"}, "values": {"r²SCAN_gap_without_the_coupling_eV": 2.49, "r²SCAN_gap_with_the_coupling_eV": 2.34, "valence_top_at": "Γ", "conduction_bottom_at": "near k = (0.04, 0.54, −0.5)", "valence_spin_splitting_meV": 0, "valence_spin_splitting_coefficient_α_eV_Å": 0, "conduction_spin_splitting_meV": 0, "conduction_spin_splitting_coefficient_α_eV_Å": 0}, "ground_state": {"method": "r²SCAN", "program": "dft", "energy_above_hull_meV_per_atom": 0, "magnetic_order": "none"}, "notes_on_the_results": {"notes": ["Without the coupling, the conduction edge at the zone-boundary point k = (1, 0, −0.5) has three levels within 345 meV. With it, the second pair of levels there lies 209 meV higher than the first, and the third 832 meV higher. The closest fit to one threefold level has a split-off energy of 687 meV, with the reverse of the coupling's sign in p orbitals. That doesn't count as a value, since they may be unrelated f levels of U.", "Without the coupling, the valence edge isn't a threefold level that lies clear of the other bands, so it gets no split-off energy."]}, "run_times": {"this_property": ["r²SCAN+SOC single point with band energies (15 atoms, 48 k-points, with a search for the band edges over many further k-points): 3.9 min on 16 vCPUs (Intel Xeon)."]}}